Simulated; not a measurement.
{"formula": "Ag2SF", "space_group": "Imma", "property": "band gap", "method": {"name": "HSE06, without phonons or spin–orbit coupling", "program": "dft", "known_error": "In our tests HSE06 closed several narrow gaps, of up to 0.3 eV, and an optical one of 0.75 eV. A zero can also be false where the real crystal has a lower symmetry."}, "notes": ["The calculation keeps the crystal's symmetry, so it could miss a gap that needs orbitals or charges to order, or atoms to pair."], "structure": {"cell": {"a": 5.13, "b": 5.166, "c": 9.824}, "sites": [["Ag", "4e", 0, 0.25, 0.1157], ["Ag", "4e", 0, 0.25, 0.6392], ["S", "4e", 0, 0.25, 0.3711], ["F", "4e", 0, 0.25, 0.8838]], "relaxed_in": "r²SCAN", "starting_structure": "a calculated one from the Alexandria database"}, "values": {"band_gap_eV": 0.0}, "ground_state": {"method": "r²SCAN", "program": "dft", "energy_above_hull_meV_per_atom": 9, "band_gap_eV": 0.0, "magnetic_order": "none"}, "run_times": {"this_property": ["HSE06 single point with band energies (8 atoms, 128 k-points, bands at 2 k-points): 19 s on 16 vCPUs (AMD EPYC).", "HSE06 single point (8 atoms, 128 k-points): 16 s on 16 vCPUs (AMD EPYC).", "Together these used 9.3 vCPU-minutes."]}}